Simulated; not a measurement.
{"formula": "Sc3Pt3Zn2", "space_group": "P6_3/mcm", "property": "plasma frequency and Fermi velocity", "method": {"name": "r²SCAN", "program": "The DFT code and BoltzTraP2 26.3.1", "known_error": "In our tests on 28 metals, its plasma frequencies missed the measured ones by 13% in the median and were mostly too high, most of all in the magnets Fe and FeSn, at 1.7 and 2.6 times the measured."}, "notes": ["BoltzTraP2 interpolated the bands from 2700 irreducible k-points. The sums over the Fermi surface are at 300 K, without spin–orbit coupling. The plasma frequency is Drude's, unscreened. All electrons are taken to have one mean free path λ, which isn't calculated. Correlations that make electrons heavier are left out."], "values": {"plasma_frequency_eV": 3.42, "rms_fermi_velocity_1e5_m_per_s": 3.83, "resistivity_times_mean_free_path_1e-16_ohm_m2": 17.3, "lowest_plasma_frequency_eV": 3.15, "highest_plasma_frequency_eV": 3.55, "resistivity_times_mean_free_path_along_best_axis_1e-16_ohm_m2": 16.9, "resistivity_times_mean_free_path_along_worst_axis_1e-16_ohm_m2": 18.2}, "structure": {"cell": {"a": 7.914, "c": 5.265}, "sites": [["Sc", "6g", 0.2731, 0, 0.25], ["Pt", "6g", 0.6161, 0, 0.25], ["Zn", "4d", "1/3", "2/3", 0]], "relaxed_in": "r²SCAN", "starting_structure": "a calculated one from the Alexandria database"}, "ground_state": {"method": "r²SCAN", "program": "dft", "energy_above_hull_meV_per_atom": 87, "magnetic_order": "none"}, "notes_on_the_results": {"notes": ["The plasma frequency is 3.55 eV in the ab plane and 3.15 along c, with a root mean square of 3.42. On their own k-mesh, these sums have 0.54 states per eV and atom at the Fermi level.", "The resistivity times λ is 16.9 × 10⁻¹⁶ Ω m² in the ab plane and 18.2 along c, with a harmonic mean of 17.3."]}, "run_times": {"this_property": ["r²SCAN single point with band energies, 14 runs (16 atoms, 200 k-points): from 10 s (bands at 84 k-points) to 79 s (bands at 900 k-points) on 16 vCPUs (Intel Xeon), summing to 8.9 min.", "BoltzTraP2, band interpolation and Boltzmann transport, 6 runs (16 atoms, 10 bands): from 2 s (35 irreducible k-points) to 58 s (2,700 irreducible k-points) on 4 vCPUs (AMD EPYC), summing to 79 s.", "Together these used 2.5 vCPU-hours."]}}